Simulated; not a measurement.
{"formula": "Li2TaNbO6", "space_group": "P4mm", "property": "spin–orbit splittings at the band edges", "method": {"name": "r²SCAN with spin–orbit coupling", "program": "dft", "known_error": "In our tests on 11 semiconductors with no atom heavier than tellurium, r²SCAN's split-off energies were typically 5% under the measured ones (in Carrier and Wei, arXiv:cond-mat/0403409), while its gaps are usually too narrow, and its spin splittings have had only one test against measurement (Sakano et al., arXiv:1205.3005)."}, "notes": ["The bands, and so the gap, were made self-consistent with spin–orbit coupling, with no atom moved.", "The remaining notes are on the crystal's structure and ground state.", "The gap in r²SCAN is typically 20 to 30% too narrow, by our tests."], "values": {"r²SCAN_gap_without_the_coupling_eV": 2.55, "r²SCAN_gap_with_the_coupling_eV": 2.55, "valence_top_at": "Z", "conduction_bottom_at": "Γ", "valence_spin_splitting_meV": 0, "valence_spin_splitting_coefficient_α_eV_Å": "under 0.05", "conduction_spin_splitting_meV": 0, "conduction_spin_splitting_coefficient_α_eV_Å": "under 0.05"}, "structure": {"cell": {"a": 5.526, "c": 4.07}, "sites": [["Li", "2c", 0.5, 0, 0], ["Ta", "1a", 0, 0, 0.2643], ["Nb", "1b", 0.5, 0.5, 0.2705], ["O", "1a", 0, 0, 0.7101], ["O", "1b", 0.5, 0.5, 0.7084], ["O", "4d", 0.25, 0.25, 0.1854]], "relaxed_in": "r²SCAN", "starting_structure": "a calculated one from the Alexandria database"}, "ground_state": {"method": "r²SCAN", "program": "dft", "energy_above_hull_meV_per_atom": 91, "magnetic_order": "none"}, "notes_on_the_results": {"notes": ["Without the coupling, neither edge is a threefold level that lies clear of the other bands, so no split-off energy is given.", "Spins at the valence edge: the band's two branches lie within 1 meV of each other. Near Z they have no splitting that is linear in k, or one with a coefficient under 0.05 eV Å.", "Spins at the conduction edge: the band's two branches lie within 1 meV of each other. Near Γ they have no splitting that is linear in k, or one with a coefficient under 0.05 eV Å."]}, "run_times": {"this_property": ["r²SCAN+SOC single point with band energies (10 atoms, 72 k-points, with a search for the band edges over many further k-points): 13 s on 16 vCPUs (AMD EPYC)."]}}